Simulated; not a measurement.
{"formula": "La6Si2AsI3", "space_group": "C2/m", "property": "plasma frequency and Fermi velocity", "method": {"name": "r²SCAN+rVV10", "program": "The DFT code and BoltzTraP2 26.3.1", "known_error": "In our tests on 28 metals, its plasma frequencies missed the measured ones by 13% in the median and were mostly too high, most of all in the magnets Fe and FeSn, at 1.7 and 2.6 times the measured."}, "notes": ["BoltzTraP2 interpolated the bands from 424 irreducible k-points. The sums over the Fermi surface are at 300 K, without spin–orbit coupling. The plasma frequency is Drude's, unscreened. All electrons are taken to have one mean free path λ, which isn't calculated. Correlations that make electrons heavier are left out."], "structure": {"cell": {"a": 7.639, "b": 13.191, "c": 8.164, "beta": 108.08}, "sites": [["La", "4i", 0.2693, 0, 0.798], ["La", "8j", 0.2357, 0.1681, 0.2019], ["Si", "4g", 0, 0.3332, 0], ["As", "2a", 0, 0, 0], ["I", "2d", 0, 0.5, 0.5], ["I", "4h", 0, 0.1664, 0.5]], "relaxed_in": "r²SCAN+rVV10", "starting_structure": "a calculated one from the Alexandria database"}, "values": {"plasma_frequency_eV": 3.0, "rms_fermi_velocity_1e5_m_per_s": 4.85, "resistivity_times_mean_free_path_1e-16_ohm_m2": 28.0, "lowest_plasma_frequency_eV": 1.75, "highest_plasma_frequency_eV": 3.48, "resistivity_times_mean_free_path_along_best_axis_1e-16_ohm_m2": 21.1, "resistivity_times_mean_free_path_along_worst_axis_1e-16_ohm_m2": 72.3}, "ground_state": {"method": "r²SCAN+rVV10", "program": "dft", "energy_above_hull_meV_per_atom": 0, "magnetic_order": "none"}, "notes_on_the_results": {"notes": ["The plasma frequency is 3.48 eV along b, 3.43 along a and 1.75 normal to the ab plane, with a root mean square of 3.00. On their own k-mesh, these sums have 0.48 states per eV and atom at the Fermi level.", "The resistivity times λ is 21.1 × 10⁻¹⁶ Ω m² along b, 21.7 along a and 72.3 normal to the ab plane, with a harmonic mean of 28.0."]}, "run_times": {"this_property": ["r²SCAN+rVV10 single point with band energies, 5 runs (12 atoms, 5×5×5 k-mesh): from 32 s (bands at 159 k-points) to 66 s (bands at 424 k-points) on 16 vCPUs, summing to 3.6 min.", "BoltzTraP2, band interpolation and Boltzmann transport, 3 runs (12 atoms, 5 bands): from 2 s (63 irreducible k-points) to 2 s (424 irreducible k-points) on 4 vCPUs (AMD EPYC), summing to 6 s.", "Together these used 57 vCPU-minutes."]}}